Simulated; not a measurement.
{"material": "amorphous Ga₀.₉Si₀.₁O₁.₅₅ on monolayer MoTe₂", "family": "amorphous insulators on monolayer channels", "design": {"channel": "MoTe2", "host": "Ga", "guest": "Si", "share": 0.1, "nitrogen": 0}, "what": "one periodic stack of amorphous Ga₀.₉Si₀.₁O₁.₅₅ and monolayer MoTe₂, with two interfaces", "formula": "Ga60Mo12H8O108Si7Te24", "method": "A stack is periodic, with one perfect trigonal prismatic sheet of 12 formula units between the two faces of a film of the insulator. The film was melted and quenched alone by the learned potential PET-MAD, with every mass set to 25 u, and four hydrogens on each face, which extra anions balance (two H₂O in an oxide). Restraints kept it within 21 Å, the anions apart, and each hydrogen on an anion near its face. That potential, with D3's dispersion, laid the sheet on the film and set the stack's height. Then r²SCAN+rVV10 relaxed its atoms for up to about eight steps at Γ, and r²SCAN at one other k-point lined up the sheet and the film's middle by the potentials at their atoms. The insulator's edges are medians over 6 cells of the glass alone, which PET-MAD quenched and r²SCAN relaxed. They are from PBE0 with 1/ε∞ of exact exchange, in one snapshot of PET-MAD's zero-point and 300 K vibrations. The sheet is cut from the 2H crystal, as r²SCAN+rVV10 relaxes that. Its edges are the free sheet's in HSE06, each moved as spin–orbit coupling moves r²SCAN's. The code is our DFT code, but for the crystal, the spin–orbit shifts and the glass's ε∞, which are VASP's.", "check_against_measurements": {"summary": "This method failed its check, against 20 barriers for holes by photoemission on MoS₂ and WS₂ of one or more layers. A change of insulator was 1.31 eV off (root mean square), where 0.5 was allowed and predicting no change gives 1.28. The values were 1.0 eV off, and the worst, one each of TiO₂ and ZnO, 2.5 eV. Three changes of channel on silica were 0.95 eV off, against 0.57. Six conduction edges by internal photoemission were from 0.4 eV too low to 1.4 eV too high. These figures are from before hydrogen was tethered to the anions in the melt. The channel's gap, which the barrier for electrons subtracts, is unchecked, as are the density, the permittivity and the bonds.", "properties": {}}, "caveats": ["The barriers rest on the dipoles of the film's faces, which the potential and the assumed amount of hydrogen set, and the standard errors leave that out. The potential feels no long-range field, and nothing keeps a film unpolarised. So a stack's barriers are for the film's middle, between faces whose own can differ by 2 eV. An insulator that is grown on a sheet may meet it quite differently, and its screening of the sheet's gap isn't included.", "A stack has a gap if r²SCAN gives it over 0.3 eV at its one k-point. The others are averaged in, and the mean is unsound if they are the majority.", "By our own rule, a cell is partly crystallised if its cations' strongest Bragg peak is over half a perfect crystal's. Glassy ones have 0.15 to 0.4 of it, and some lie between.", "The hybrid's gaps of these glasses can miss those of real films by about 2 eV either way. Silica's is 9.9 eV against a measured 8.9 (Afanas'ev and Stesmans, 2000).", "The quick quench leaves defects in some films, such as molecules of water, or silicon with under four anions."], "this_stack": {"electron_barrier_ev": 0.058, "hole_barrier_ev": 3.733, "r2scan_gap_at_one_k_point_ev": 1.248}, "mean_of_all_stacks": {"electron_barrier_ev": -0.039, "hole_barrier_ev": 3.83, "percent_with_a_gap": 93.75}, "partly_crystallised": false, "strongest_bragg_peak_of_the_cations": 0.141, "closest_pair_across_without_hydrogen": {"atoms": "Te–Ga", "angstrom": 2.74}, "hydrogens_on_no_anion": 0, "oxygens_with_two_or_more_hydrogens": 0, "silicons_with_under_four_anions": 0, "quench_ps": 15.6, "structure_from_learned_potential": {"lattice_angstrom": [[12.271, 0.0, 0.0], [-6.135, 10.627, 0.0], [0.0, 0.0, 26.131]], "sites_fractional": [["Mo", 0.1356, 0.6435, 0.0569], ["Te", 0.7997, 0.3071, 0.9891], ["Te", 0.8022, 0.3095, 0.1259], ["Mo", 0.302, 0.9759, 0.057], ["Te", 0.969, 0.6473, 0.9907], ["Te", 0.9689, 0.6432, 0.1269], ["Mo", 0.1358, 0.1414, 0.0562], ["Te", 0.8024, 0.8073, 0.9873], ["Te", 0.7995, 0.8082, 0.1261], ["Mo", 0.3029, 0.4764, 0.0564], ["Te", 0.968, 0.142, 0.9875], ["Te", 0.9635, 0.137, 0.1222], ["Mo", 0.4686, 0.8082, 0.0562], ["Te", 0.1355, 0.4761, 0.9882], ["Te", 0.136, 0.4769, 0.1248], ["Mo", 0.4709, 0.3089, 0.0551], ["Te", 0.1349, 0.9748, 0.988], ["Te", 0.1372, 0.9776, 0.127], ["Mo", 0.6351, 0.6419, 0.0565], ["Te", 0.3022, 0.3089, 0.9872], ["Te", 0.3057, 0.309, 0.1233], ["Mo", 0.7978, 0.9718, 0.0548], ["Te", 0.4689, 0.6419, 0.9871], ["Te", 0.4686, 0.6416, 0.1256], ["Mo", 0.6344, 0.1408, 0.0572], ["Te", 0.3017, 0.8087, 0.9878], ["Te", 0.3021, 0.8087, 0.1256], ["Mo", 0.8015, 0.4763, 0.0576], ["Te", 0.4688, 0.1401, 0.9872], ["Te", 0.4688, 0.1434, 0.1255], ["Mo", 0.9689, 0.8119, 0.0585], ["Te", 0.6372, 0.4767, 0.9871], ["Te", 0.634, 0.475, 0.1256], ["Mo", 0.968, 0.3093, 0.0566], ["Te", 0.6329, 0.9747, 0.9865], ["Te", 0.6346, 0.9735, 0.1253], ["Si", 0.3131, 0.181, 0.3207], ["O", 0.4724, 0.7212, 0.4841], ["O", 0.868, 0.6272, 0.5644], ["O", 0.8659, 0.2798, 0.4677], ["O", 0.6123, 0.6136, 0.4869], ["O", 0.3654, 0.4981, 0.2427], ["Ga", 0.2214, 0.3595, 0.5581], ["O", 0.7256, 0.9346, 0.5052], ["Ga", 0.7574, 0.1816, 0.314], ["O", 0.959, 0.4971, 0.9047], ["Ga", 0.9974, 0.2008, 0.2444], ["O", 0.8286, 0.1635, 0.2524], ["O", 0.3567, 0.8833, 0.5083], ["O", 0.2542, 0.9294, 0.4309], ["O", 0.5413, 0.0758, 0.8252], ["Ga", 0.7106, 0.9311, 0.8275], ["O", 0.0249, 0.7804, 0.3704], ["Ga", 0.9446, 0.8838, 0.7837], ["O", 0.5378, 0.8712, 0.6815], ["O", 0.1917, 0.2333, 0.6826], ["O", 0.5886, 0.6602, 0.5792], ["Ga", 0.7791, 0.1688, 0.6822], ["Ga", 0.1353, 0.0475, 0.5878], ["Ga", 0.1883, 0.1336, 0.8079], ["O", 0.0003, 0.0599, 0.6326], ["O", 0.2814, 0.1041, 0.7544], ["O", 0.6606, 0.7681, 0.7614], ["O", 0.4818, 0.1787, 0.5657], ["O", 0.1633, 0.4504, 0.724], ["O", 0.564, 0.5639, 0.8122], ["O", 0.289, 0.7189, 0.671], ["O", 0.3945, 0.397, 0.7346], ["O", 0.7298, 0.3171, 0.3133], ["O", 0.65, 0.5802, 0.6902], ["O", 0.7348, 0.8385, 0.4135], ["Ga", 0.891, 0.4621, 0.3202], ["O", 0.7948, 0.3464, 0.5816], ["Ga", 0.4699, 0.454, 0.3672], ["O", 0.9676, 0.0374, 0.2518], ["Ga", 0.6419, 0.7832, 0.4733], ["O", 0.1872, 0.0361, 0.3324], ["Ga", 0.1369, 0.891, 0.4819], ["Ga", 0.6858, 0.6214, 0.7596], ["O", 0.7533, 0.439, 0.4813], ["O", 0.3951, 0.9641, 0.7235], ["O", 0.2125, 0.9885, 0.5386], ["O", 0.3796, 0.4925, 0.5288], ["Ga", 0.2913, 0.1579, 0.6888], ["Ga", 0.0206, 0.1156, 0.704], ["Ga", 0.9459, 0.1173, 0.5794], ["Ga", 0.9613, 0.4231, 0.8456], ["Ga", 0.4349, 0.301, 0.594], ["Ga", 0.5866, 0.3049, 0.3497], ["O", 0.7985, 0.3486, 0.8226], ["Ga", 0.3704, 0.5926, 0.2969], ["O", 0.6313, 0.0894, 0.5282], ["Ga", 0.5871, 0.6542, 0.6478], ["O", 0.2085, 0.0159, 0.6464], ["Si", 0.4145, 0.7386, 0.7013], ["O", 0.0664, 0.1628, 0.7724], ["O", 0.2482, 0.6565, 0.451], ["O", 0.5508, 0.4155, 0.3106], ["O", 0.5704, 0.8067, 0.8567], ["Ga", 0.0235, 0.4479, 0.6967], ["O", 0.5531, 0.8783, 0.5781], ["Si", 0.9681, 0.7322, 0.6017], ["O", 0.6455, 0.9771, 0.7694], ["O", 0.3138, 0.2905, 0.3587], ["O", 0.3891, 0.955, 0.2399], ["Ga", 0.4076, 0.4172, 0.8049], ["O", 0.5109, 0.6028, 0.3298], ["Ga", 0.1435, 0.6351, 0.5076], ["Ga", 0.0235, 0.9625, 0.3016], ["Ga", 0.256, 0.3336, 0.2448], ["O", 0.9585, 0.113, 0.4486], ["O", 0.7283, 0.8229, 0.6587], ["O", 0.438, 0.6261, 0.6826], ["O", 0.1951, 0.1725, 0.4547], ["Ga", 0.7891, 0.347, 0.434], ["O", 0.0435, 0.3362, 0.8304], ["O", 0.371, 0.4763, 0.4187], ["O", 0.0198, 0.9294, 0.4579], ["Ga", 0.4234, 0.7912, 0.5367], ["Ga", 0.896, 0.875, 0.6527], ["Si", 0.0995, 0.379, 0.3357], ["Ga", 0.4907, 0.9928, 0.6654], ["Ga", 0.5304, 0.4071, 0.6966], ["O", 0.1095, 0.755, 0.6029], ["O", 0.9254, 0.5103, 0.7277], ["Ga", 0.9669, 0.1479, 0.8294], ["O", 0.3679, 0.9345, 0.6158], ["Si", 0.674, 0.9908, 0.549], ["O", 0.9746, 0.867, 0.5906], ["Ga", 0.6787, 0.5254, 0.4544], ["Ga", 0.9626, 0.6794, 0.7211], ["Ga", 0.1929, 0.8994, 0.3646], ["Ga", 0.8405, 0.0099, 0.3992], ["O", 0.8036, 0.1127, 0.8449], ["O", 0.1118, 0.2774, 0.2985], ["Ga", 0.8496, 0.4853, 0.539], ["O", 0.0545, 0.5244, 0.6331], ["O", 0.2675, 0.6551, 0.5553], ["Ga", 0.964, 0.6537, 0.4182], ["O", 0.0843, 0.1351, 0.8719], ["Ga", 0.2371, 0.3131, 0.4192], ["O", 0.8997, 0.4911, 0.3925], ["Ga", 0.6296, 0.5815, 0.2882], ["Ga", 0.6412, 0.1989, 0.5775], ["Ga", 0.0139, 0.2951, 0.4603], ["O", 0.5873, 0.0435, 0.3208], ["O", 0.2929, 0.2122, 0.2627], ["O", 0.4316, 0.1644, 0.3346], ["O", 0.1768, 0.3876, 0.4859], ["Ga", 0.696, 0.9013, 0.7149], ["Ga", 0.4287, 0.9151, 0.3008], ["O", 0.3409, 0.528, 0.817], ["O", 0.0371, 0.0754, 0.5347], ["O", 0.9245, 0.9513, 0.3564], ["O", 0.1013, 0.5622, 0.8094], ["Ga", 0.2285, 0.9352, 0.766], ["Ga", 0.6079, 0.0642, 0.3938], ["O", 0.7245, 0.6284, 0.2312], ["O", 0.444, 0.4374, 0.6371], ["Si", 0.5294, 0.5429, 0.5412], ["O", 0.0049, 0.4925, 0.5311], ["Ga", 0.9641, 0.3766, 0.592], ["O", 0.9601, 0.3561, 0.3211], ["O", 0.781, 0.1107, 0.3755], ["O", 0.5495, 0.4238, 0.5483], ["O", 0.8664, 0.7062, 0.7704], ["O", 0.2612, 0.2329, 0.5766], ["Ga", 0.3462, 0.842, 0.4326], ["Si", 0.0558, 0.0701, 0.4732], ["Ga", 0.7041, 0.1612, 0.8069], ["O", 0.647, 0.4306, 0.7525], ["O", 0.9284, 0.2984, 0.6599], ["O", 0.8701, 0.9523, 0.8223], ["O", 0.123, 0.2872, 0.2004], ["O", 0.106, 0.9469, 0.8097], ["O", 0.0051, 0.8437, 0.2582], ["Ga", 0.3005, 0.4134, 0.6782], ["O", 0.739, 0.2316, 0.7391], ["O", 0.8242, 0.6677, 0.4328], ["O", 0.1333, 0.8051, 0.7185], ["O", 0.8384, 0.0658, 0.7045], ["O", 0.3106, 0.8508, 0.3519], ["O", 0.7859, 0.0695, 0.5903], ["Ga", 0.2244, 0.5967, 0.6211], ["Ga", 0.3703, 0.0094, 0.5527], ["O", 0.2988, 0.8729, 0.8147], ["O", 0.2321, 0.4503, 0.6196], ["Ga", 0.4699, 0.9359, 0.7835], ["Ga", 0.8414, 0.7824, 0.382], ["Ga", 0.2156, 0.8618, 0.6532], ["O", 0.6353, 0.1316, 0.6441], ["O", 0.5144, 0.9175, 0.4227], ["O", 0.7793, 0.6767, 0.3274], ["O", 0.0316, 0.2848, 0.5627], ["O", 0.5748, 0.4156, 0.4063], ["O", 0.6394, 0.2274, 0.4045], ["Ga", 0.7672, 0.3899, 0.7572], ["Ga", 0.3332, 0.5597, 0.4691], ["Ga", 0.5045, 0.6853, 0.8071], ["O", 0.0968, 0.3269, 0.394], ["O", 0.9702, 0.9411, 0.7162], ["Ga", 0.8763, 0.6847, 0.2668], ["O", 0.4245, 0.7613, 0.2769], ["O", 0.4567, 0.2466, 0.6639], ["O", 0.4133, 0.7516, 0.7638], ["O", 0.0605, 0.7137, 0.4787], ["O", 0.9089, 0.712, 0.6603], ["O", 0.2165, 0.5185, 0.3287], ["O", 0.317, 0.2734, 0.8385], ["Ga", 0.1819, 0.4666, 0.794], ["O", 0.9351, 0.5761, 0.2727], ["H", 0.416, 0.7631, 0.2401], ["H", 0.97, 0.9935, 0.2213], ["H", 0.7723, 0.0857, 0.2349], ["H", 0.4029, 0.0395, 0.2411], ["H", 0.8767, 0.4889, 0.9055], ["H", 0.3156, 0.9217, 0.8457], ["H", 0.1502, 0.2177, 0.8825], ["H", 0.1493, 0.6457, 0.824]]}, "structure_after_r2scan": {"lattice_angstrom": [[12.271, 0.0, 0.0], [-6.135, 10.627, 0.0], [0.0, 0.0, 26.131]], "sites_fractional": [["Mo", 0.1226, 0.654, 0.0583], ["Te", 0.7908, 0.3219, 0.9915], ["Te", 0.792, 0.3236, 0.1268], ["Mo", 0.2911, 0.9916, 0.0587], ["Te", 0.9583, 0.6611, 0.9913], ["Te", 0.9579, 0.6571, 0.1285], ["Mo", 0.1229, 0.1511, 0.0588], ["Te", 0.7912, 0.8215, 0.9904], ["Te", 0.7894, 0.8218, 0.1274], ["Mo", 0.2923, 0.4946, 0.0596], ["Te", 0.9581, 0.1562, 0.9899], ["Te", 0.9557, 0.1544, 0.1253], ["Mo", 0.4617, 0.8242, 0.0582], ["Te", 0.1277, 0.491, 0.9893], ["Te", 0.1253, 0.4924, 0.1287], ["Mo", 0.4666, 0.3225, 0.0568], ["Te", 0.1246, 0.989, 0.9891], ["Te", 0.1269, 0.9899, 0.1293], ["Mo", 0.6226, 0.6516, 0.0588], ["Te", 0.2926, 0.3236, 0.9913], ["Te", 0.2987, 0.323, 0.1225], ["Mo", 0.7879, 0.9884, 0.0578], ["Te", 0.4586, 0.6561, 0.9894], ["Te", 0.4602, 0.659, 0.1281], ["Mo", 0.623, 0.1516, 0.0586], ["Te", 0.2914, 0.8229, 0.9902], ["Te", 0.2909, 0.8217, 0.1263], ["Mo", 0.7902, 0.4923, 0.0589], ["Te", 0.4593, 0.1533, 0.9882], ["Te", 0.46, 0.1557, 0.1275], ["Mo", 0.961, 0.8267, 0.06], ["Te", 0.6273, 0.4905, 0.9878], ["Te", 0.6241, 0.4872, 0.1284], ["Mo", 0.9627, 0.3261, 0.0587], ["Te", 0.6244, 0.9887, 0.9879], ["Te", 0.6251, 0.9888, 0.1282], ["Si", 0.3121, 0.1781, 0.318], ["O", 0.473, 0.7176, 0.4843], ["O", 0.8659, 0.6235, 0.5645], ["O", 0.8686, 0.2841, 0.468], ["O", 0.6157, 0.6126, 0.4868], ["O", 0.4152, 0.5022, 0.2432], ["Ga", 0.2231, 0.3605, 0.5584], ["O", 0.7272, 0.9279, 0.509], ["Ga", 0.7647, 0.1801, 0.312], ["O", 0.966, 0.5087, 0.9032], ["Ga", 0.0083, 0.1952, 0.2453], ["O", 0.8357, 0.1586, 0.252], ["O", 0.3577, 0.883, 0.5083], ["O", 0.2566, 0.9302, 0.4297], ["O", 0.5478, 0.0722, 0.827], ["Ga", 0.717, 0.9297, 0.8288], ["O", 0.0337, 0.7761, 0.3664], ["Ga", 0.9506, 0.8811, 0.7838], ["O", 0.5412, 0.8693, 0.6825], ["O", 0.1942, 0.2327, 0.6827], ["O", 0.5925, 0.6581, 0.5794], ["Ga", 0.7812, 0.1655, 0.6829], ["Ga", 0.1361, 0.0477, 0.5867], ["Ga", 0.194, 0.1301, 0.8085], ["O", 0.0031, 0.0589, 0.6327], ["O", 0.2855, 0.1018, 0.7534], ["O", 0.6645, 0.763, 0.7604], ["O", 0.4829, 0.1759, 0.5661], ["O", 0.1669, 0.4456, 0.7244], ["O", 0.57, 0.5601, 0.8112], ["O", 0.2936, 0.7152, 0.6717], ["O", 0.3988, 0.3937, 0.7345], ["O", 0.7267, 0.31, 0.312], ["O", 0.6536, 0.5772, 0.6894], ["O", 0.7317, 0.8401, 0.4129], ["Ga", 0.8868, 0.4573, 0.319], ["O", 0.7944, 0.3445, 0.5815], ["Ga", 0.4716, 0.4514, 0.3667], ["O", 0.9832, 0.034, 0.2451], ["Ga", 0.6427, 0.7826, 0.4734], ["O", 0.187, 0.0325, 0.3295], ["Ga", 0.1389, 0.8906, 0.4803], ["Ga", 0.6914, 0.6182, 0.7587], ["O", 0.7549, 0.4396, 0.4799], ["O", 0.401, 0.9625, 0.7264], ["O", 0.2128, 0.9866, 0.5381], ["O", 0.3833, 0.4906, 0.5291], ["Ga", 0.2937, 0.1577, 0.6885], ["Ga", 0.0245, 0.1137, 0.7048], ["Ga", 0.9452, 0.1155, 0.5804], ["Ga", 0.9681, 0.4246, 0.8476], ["Ga", 0.4359, 0.2991, 0.5936], ["Ga", 0.5852, 0.2993, 0.3476], ["O", 0.8051, 0.3466, 0.8234], ["Ga", 0.3699, 0.5793, 0.2937], ["O", 0.6343, 0.0854, 0.5305], ["Ga", 0.5917, 0.6535, 0.6479], ["O", 0.2085, 0.0163, 0.6455], ["Si", 0.4187, 0.7358, 0.7021], ["O", 0.0721, 0.1606, 0.773], ["O", 0.2514, 0.6573, 0.4508], ["O", 0.545, 0.4072, 0.3094], ["O", 0.5748, 0.804, 0.8559], ["Ga", 0.0283, 0.4455, 0.6972], ["O", 0.5491, 0.8726, 0.5794], ["Si", 0.9672, 0.7292, 0.6011], ["O", 0.6508, 0.9734, 0.7703], ["O", 0.3124, 0.2864, 0.357], ["O", 0.3845, 0.9495, 0.2415], ["Ga", 0.4137, 0.4134, 0.8051], ["O", 0.5068, 0.5992, 0.3317], ["Ga", 0.1433, 0.6337, 0.5063], ["Ga", 0.0224, 0.9567, 0.299], ["Ga", 0.2938, 0.3414, 0.2269], ["O", 0.9597, 0.1137, 0.4472], ["O", 0.7316, 0.8218, 0.6589], ["O", 0.4435, 0.6239, 0.6836], ["O", 0.1959, 0.179, 0.457], ["Ga", 0.7888, 0.3459, 0.4323], ["O", 0.0469, 0.3339, 0.831], ["O", 0.3709, 0.471, 0.4196], ["O", 0.0247, 0.933, 0.457], ["Ga", 0.4229, 0.7889, 0.5356], ["Ga", 0.8993, 0.8751, 0.6526], ["Si", 0.0865, 0.3535, 0.3346], ["Ga", 0.4908, 0.9887, 0.6666], ["Ga", 0.5342, 0.4045, 0.6962], ["O", 0.1094, 0.7529, 0.6016], ["O", 0.9311, 0.5089, 0.7283], ["Ga", 0.9735, 0.147, 0.8303], ["O", 0.3677, 0.9343, 0.6172], ["Si", 0.6736, 0.9846, 0.5518], ["O", 0.9743, 0.8643, 0.5904], ["Ga", 0.6817, 0.5261, 0.4522], ["Ga", 0.9677, 0.6773, 0.7205], ["Ga", 0.198, 0.8982, 0.3623], ["Ga", 0.8465, 0.0108, 0.396], ["O", 0.8098, 0.11, 0.8455], ["O", 0.0608, 0.2196, 0.3124], ["Ga", 0.8481, 0.4824, 0.538], ["O", 0.058, 0.5234, 0.6339], ["O", 0.267, 0.6549, 0.5551], ["Ga", 0.9651, 0.656, 0.4151], ["O", 0.0901, 0.1301, 0.8713], ["Ga", 0.2373, 0.3095, 0.4155], ["O", 0.8958, 0.4901, 0.3911], ["Ga", 0.6036, 0.5646, 0.2791], ["Ga", 0.6417, 0.1954, 0.5788], ["Ga", 0.0168, 0.2991, 0.4609], ["O", 0.59, 0.0391, 0.3199], ["O", 0.2946, 0.2109, 0.2601], ["O", 0.4292, 0.1596, 0.3335], ["O", 0.1754, 0.3969, 0.4901], ["Ga", 0.7003, 0.8993, 0.7159], ["Ga", 0.4321, 0.9088, 0.3001], ["O", 0.3468, 0.5237, 0.8161], ["O", 0.0347, 0.0735, 0.5346], ["O", 0.9179, 0.9406, 0.3533], ["O", 0.1096, 0.5604, 0.8101], ["Ga", 0.238, 0.9341, 0.7652], ["Ga", 0.6111, 0.0621, 0.3921], ["O", 0.7154, 0.6208, 0.2272], ["O", 0.445, 0.4337, 0.6372], ["Si", 0.5331, 0.5414, 0.541], ["O", 0.0054, 0.4937, 0.5322], ["Ga", 0.9646, 0.3772, 0.5924], ["O", 0.9541, 0.3504, 0.3224], ["O", 0.7836, 0.1098, 0.3747], ["O", 0.5532, 0.4224, 0.549], ["O", 0.8718, 0.7043, 0.7696], ["O", 0.2618, 0.232, 0.576], ["Ga", 0.3495, 0.8431, 0.4313], ["Si", 0.0561, 0.0716, 0.4731], ["Ga", 0.7107, 0.161, 0.809], ["O", 0.6534, 0.4283, 0.7513], ["O", 0.928, 0.2978, 0.6602], ["O", 0.8755, 0.9499, 0.8214], ["O", 0.1392, 0.3209, 0.2134], ["O", 0.1125, 0.9437, 0.8086], ["O", 0.9963, 0.8308, 0.2583], ["Ga", 0.3038, 0.4126, 0.6788], ["O", 0.7433, 0.2283, 0.7404], ["O", 0.8238, 0.6693, 0.4286], ["O", 0.1377, 0.8049, 0.7172], ["O", 0.8433, 0.0649, 0.7055], ["O", 0.3178, 0.8496, 0.353], ["O", 0.7846, 0.0622, 0.5938], ["Ga", 0.2275, 0.5968, 0.6208], ["Ga", 0.3706, 0.0074, 0.5528], ["O", 0.3023, 0.8676, 0.815], ["O", 0.2366, 0.4511, 0.6199], ["Ga", 0.4761, 0.9321, 0.7859], ["Ga", 0.8186, 0.7713, 0.3764], ["Ga", 0.2125, 0.8625, 0.6513], ["O", 0.6358, 0.1285, 0.6456], ["O", 0.519, 0.9198, 0.425], ["O", 0.7601, 0.6642, 0.3235], ["O", 0.0306, 0.2828, 0.5647], ["O", 0.577, 0.4141, 0.4051], ["O", 0.6392, 0.2247, 0.4038], ["Ga", 0.7732, 0.3873, 0.7581], ["Ga", 0.3328, 0.5555, 0.4694], ["Ga", 0.5108, 0.6816, 0.807], ["O", 0.1032, 0.3382, 0.3968], ["O", 0.974, 0.939, 0.7161], ["Ga", 0.8624, 0.6748, 0.2652], ["O", 0.414, 0.7472, 0.2756], ["O", 0.4585, 0.2435, 0.6633], ["O", 0.4184, 0.7485, 0.7646], ["O", 0.0602, 0.7127, 0.4772], ["O", 0.912, 0.7097, 0.6603], ["O", 0.2104, 0.4805, 0.3166], ["O", 0.3253, 0.2687, 0.8379], ["Ga", 0.1868, 0.4629, 0.7948], ["O", 0.9238, 0.568, 0.271], ["H", 0.4072, 0.7517, 0.2387], ["H", 0.9776, 0.9845, 0.2153], ["H", 0.777, 0.1012, 0.2268], ["H", 0.4145, 0.0386, 0.2401], ["H", 0.883, 0.4992, 0.9042], ["H", 0.3083, 0.9044, 0.8483], ["H", 0.1533, 0.2081, 0.8868], ["H", 0.1578, 0.6459, 0.8227]]}, "definitions": "The barrier for holes is the channel's valence edge less the insulator's, and that for electrons is the insulator's conduction edge less the channel's. By our own rule, the glass's valence edge passes over one filled level for every 20 anions, which in oxides usually puts it 0.2 to 0.7 eV under the highest, and with nitrogen can put it further. Its conduction edge passes over up to as many empty levels that are spread over fewer than ten atoms.", "run_times": ["r²SCAN and HSE06 on the channel in our DFT code, 2 runs (3 to 12 atoms): 17 to 235 s each on 16 vCPUs (AMD EPYC, Intel Xeon).", "melt, quench and vibrations of the glass with PET-MAD, 6 runs (125 atoms): 2,671 to 3,158 s each on 4 vCPUs (AMD EPYC).", "r²SCAN relaxation of the glass in our DFT code, 6 runs (125 atoms): 157 to 601 s each on 16 vCPUs (AMD EPYC, Intel Xeon).", "levels of the glass in our DFT code, once with HSE06 and twice with dielectric-dependent PBE0, 6 runs (125 atoms): 372 to 672 s each on 16 vCPUs (AMD EPYC).", "melt and quench of the film with PET-MAD, 16 runs (183 atoms): 2,686 to 5,617 s each on 4 vCPUs (AMD EPYC).", "relaxation of the sheet on the film with PET-MAD and D3, 16 runs (219 atoms): 542 to 863 s each on 4 vCPUs (AMD EPYC).", "r²SCAN+rVV10 relaxation of the stack in our DFT code, 16 runs (219 atoms): 113 to 386 s each on 16 vCPUs (AMD EPYC, Intel Xeon)."]}